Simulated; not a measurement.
{"formula": "La2CoHfO6", "space_group": "P2_1/c", "property": "relaxed structure and formation energy", "method": {"name": "r²SCAN+U (U = 2.3 eV on Co)", "program": "dft", "known_error": "On oxides and halides with a U in our tests, it missed measured formation enthalpies by 0.03 eV per atom and volumes by 1% on average. Its competing phases and elements may have used any of our builds. Put on one zero, their energies agreed within 0.13 meV per atom in nine of ten, but about one magnetic run in fifty ended in another state."}, "notes": ["A learned potential took the relaxation's first steps, and DFT finished it. No distortion of lower symmetry was looked for, except any that an order of spins or orbitals brings, so the crystal may be unstable against one.", "The values with spin–orbit coupling rest on a further run, with no atom moved and the spins started along c. All the others leave it out.", "The hull is built from a list of measured and predicted phases of these elements, in the same method. Most of those were relaxed by a learned potential and then loosely by DFT, which in a few left the potential's cell as it was.", "The energies of the metals with a U, and of O₂, F₂ and Cl₂, each have a shift that is fitted to measured formation enthalpies.", "A label such as O1 counts that element's sites, in the structure's order.", "Our list of phases has no other structure of this formula, so none was compared.", "Its gap is called direct or indirect in the zone of the magnetic cell, which is twice as large as the crystal's primitive cell and folds its bands.", "In our tests on oxides, the gap in r²SCAN with a U missed measured ones by 0.5 eV on average, and was about as often too wide as too narrow.", "r²SCAN+U can choose the wrong magnetic order, or give one to a crystal that really has none."], "caution": "Some of these results are doubtful; see the notes after them.", "values": {"formation_energy_eV_per_atom": -3.356, "energy_above_hull_meV_per_atom": 2, "band_gap_eV": 3.47, "gap_is_direct": false, "least_direct_gap_eV": 3.53, "density_g_per_cm3": 7.65, "volume_Å3_per_atom": 13.26, "magnetic_order": "antiferromagnetic", "kind_of_order_is_decided_in_this_method": true, "net_moment_μB_per_formula_unit": 0.0, "formation_energy_with_spin_orbit_eV_per_atom": -3.355, "band_gap_with_spin_orbit_eV": 3.46, "dimensions_of_bonding": 3, "is_polar": false, "nearest_neighbours_Å": {"Hf–O": 2.07, "Co–O": 2.13, "La–O": 2.39}, "neighbours": {"La": "8 O at 2.39 to 2.91 Å [2 more O at 3.35 to 3.43 Å]", "Co": "6 O at 2.13 Å [CoO₆ octahedron]", "Hf": "6 O (4 at 2.07 and 2 at 2.08 Å) [HfO₆ octahedron]", "O1": "1 Hf at 2.07 Å, 1 Co at 2.13 Å (Hf–O–Co 150°) and 3 La (1 at 2.43, 1 at 2.70 and 1 at 2.84 Å)", "O2": "1 Hf at 2.08 Å, 1 Co at 2.13 Å (Hf–O–Co 148°) and 3 La (1 at 2.42, 1 at 2.67 and 1 at 2.91 Å)", "O3": "1 Hf at 2.07 Å, 1 Co at 2.13 Å and 2 La at 2.39 and 2.51 Å"}, "shortest_distances_of_other_pairs_Å": {"La–Co": 3.3, "La–Hf": 3.32, "La–La": 3.96}, "lowest_mixture_of_other_formulas": [{"formula": "La2Hf2O7", "space_group": "Fd-3m", "share_of_atoms": 0.55, "formation_energy_eV_per_atom": -3.942, "structure_is_from": "the Materials Project"}, {"formula": "La2O3", "space_group": "P-3m1", "share_of_atoms": 0.25, "formation_energy_eV_per_atom": -3.771, "structure_is_from": "the Materials Project"}, {"formula": "CoO", "space_group": "P6_3mc", "share_of_atoms": 0.2, "formation_energy_eV_per_atom": -1.233, "structure_is_from": "the Materials Project"}], "energy_above_that_mixture_meV_per_atom": 2}, "structure": {"cell": {"a": 5.658, "b": 5.8, "c": 9.842, "beta": 124.79}, "sites": [["La", "4e", 0.2364, 0.0479, 0.7486], ["Co", "2a", 0, 0, 0], ["Hf", "2d", 0.5, 0, 0.5], ["O", "4e", 0.1566, 0.2007, 0.4506], ["O", "4e", 0.2464, 0.7085, 0.4456], ["O", "4e", 0.3518, 0.0332, 0.2535]], "relaxed_in": "r²SCAN+U (U = 2.3 eV on Co)", "before_relaxation": {"source": "a calculated one from the Alexandria database", "space_group": "P2_1/c", "cell": {"a": 5.67, "b": 5.834, "c": 9.877, "beta": 124.59}, "sites": [["La", "4e", 0.2347, 0.0504, 0.7483], ["Co", "2a", 0, 0, 0], ["Hf", "2d", 0.5, 0, 0.5], ["O", "4e", 0.1545, 0.1996, 0.4492], ["O", "4e", 0.2455, 0.7085, 0.4435], ["O", "4e", 0.3562, 0.0356, 0.2544]]}}, "notes_on_the_results": {"notes": ["Through its 8 O, La shares faces with 1 Co and 1 Hf, edges with 4 La, 2 Co and 2 Hf, and corners with 6 La, 1 Co and 1 Hf. Through its 6 O, Co shares faces with 2 La, edges with 4 La, and corners with 2 La and 6 Hf. Through its 6 O, Hf shares faces with 2 La, edges with 4 La, and corners with 2 La and 6 Co.", "The formation energy is relative to double hcp La, Co's fitted energy, hcp Hf and O₂'s fitted energy.", "The CoO in the mixture lies 4 meV per atom below its usual form, which is in space group Fm-3m (COD 1533087).", "Occupations of the d shells' natural orbitals, out of 1 for each spin, with U = 2.3 eV on Co: Co, majority 1.00 × 2, 0.99 × 3 and minority 0.99, 0.98, 0.12 × 2, 0.04.", "The electrons with a U may settle in several states, and this is the lowest that a search found in this cell."]}, "run_times": {"relaxation_and_ground_state": ["The learned potential PET-OMat, first guess at the structure, which DFT may not use (20 atoms): 9 s on 4 vCPUs (AMD EPYC).", "r²SCAN+U single point, 7 runs (20 atoms): from 17 s (36 k-points, light settings) to 52 s (36 k-points, spin-polarised) on 4 vCPUs (AMD EPYC), summing to 3.7 min.", "r²SCAN+U single point, 12 runs (spin-polarised): from 13 s (20 atoms, 36 k-points, light settings) to 63 s (40 atoms, 80 k-points) on 16 vCPUs (AMD EPYC), summing to 4.9 min.", "r²SCAN+U search for the lowest filling of the orbitals, 2 runs (spin-polarised, light settings): 39 s (40 atoms, 9 k-points) and 4.2 min (20 atoms, 12 k-points) on 4 vCPUs (AMD EPYC).", "r²SCAN+U relaxation (20 atoms, 36 k-points, spin-polarised, 6 steps): 22 s on 16 vCPUs (AMD EPYC).", "r²SCAN+U single point with band energies, 3 runs (40 atoms, spin-polarised): from 30 s (12 k-points, bands at 14 k-points) to 2.1 min (80 k-points, bands at 74 k-points) on 16 vCPUs (AMD EPYC), summing to 3.9 min.", "r²SCAN+U+SOC single point with band energies (40 atoms, 12 k-points, bands at 14 k-points): 2.0 min on 16 vCPUs (AMD EPYC).", "Together these used 3.6 vCPU-hours."]}}